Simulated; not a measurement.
{"formula": "NbMnAu2", "space_group": "P4/mmm", "property": "magnetocrystalline anisotropy and orbital moments", "method": {"name": "r²SCAN with spin–orbit coupling, in the projected form, by second variation, summed by tetrahedra", "program": "dft", "known_error": "On 20 ferromagnetic metals in our tests, given their measured structures and orders, it had the measured easy direction for 16 and the anisotropy constant within a factor of two for 10, but another order can reverse its sign. r²SCAN has no unique form for spins that can tilt. On 60 random magnets with small cells, in the DFT code but with smearing, older PAW data and coarser k-meshes, the spin–orbit part in its multicollinear form, which we trust less, differed from the projected form's by a median of 21%, and had the other sign for 6. In the projected form, second variation came within 10% of self-consistent runs for 56 of the 58 of those that had both."}, "notes": ["In the calculated order, spins are opposed in all of the Mn–Mn pairs at 2.89 Å and in none at 4.09 Å. The real crystal's pattern can be another.", "With so heavy an element, second variation can be a third off a self-consistent result.", "The anisotropy is for 0 K, and includes the dipolar energy. We haven't tested the orbital moments against measurements.", "The remaining notes are on the crystal's structure and ground state.", "r²SCAN can give a metal moments that are too large, or that the real one lacks, and can choose the wrong order."], "values": {"anisotropy_constant_MJ_per_m3": 0.32, "anisotropy_energy_meV_per_magnetic_atom": 0.13, "easy_axis": "c", "direction_is_clear_of_the_k_point_error": true, "orbital_moments_μB": {"spins along c": {"Mn": 0.006}, "spins along a": {"Mn": -0.001}}}, "structure": {"cell": {"a": 2.894, "c": 8.035}, "sites": [["Nb", "1a", 0, 0, 0], ["Mn", "1b", 0, 0, 0.5], ["Au", "2h", 0.5, 0.5, 0.2599]], "relaxed_in": "r²SCAN", "starting_structure": "a calculated one from the Alexandria database"}, "ground_state": {"method": "r²SCAN", "program": "dft", "energy_above_hull_meV_per_atom": 67, "magnetic_order": "antiferromagnetic"}, "notes_on_the_results": {"notes": ["Spin–orbit coupling is added to the collinear state by second variation. In r²SCAN the spin moments within atomic spheres are Mn ±4.20 μB.", "The easy axis is c. Spins at right angles to it, along a, cost 0.134 meV per magnetic atom more, so K = 0.319 MJ/m³, to within about 0.016 from the k-points and how they are summed.", "In meV per magnetic atom, the energy along a less that along c is made of +0.048 from spin–orbit coupling in second variation with smearing, +0.003 from removing the smearing and +0.083 from the dipolar fields between the atoms (without a sample's shape). Half the change in each element's spin–orbit energy is Nb −0.088, Mn +0.049, Au +0.027. That splits what two elements cause together equally between them, and would add up to the first part if second order were exact. Here the shares add up to −0.012, which is far from it, so they are at best a rough guide to which element causes the anisotropy.", "Orbital moments are means over a site's atoms, projected on orthogonalised (Löwdin) atomic orbitals, in second variation, and positive where parallel to the atom's spin.", "The dipolar part is summed over the spin density of the run without spin–orbit coupling. It leaves out each atom's field on itself, taking an atom to be all the points that lie nearest to it.", "In its projected form, r²SCAN sees the spin density only along the direction that is being tested, so a tilt of the spins away from that direction has no exchange field.", "By the DFT code's own check, second variation's spin–orbit part may be off even in sign, through terms of higher order in the coupling or too coarse a k-mesh.", "The finest k-mesh has 13,122 points. The directions' energies are summed on it by tetrahedra, which have no smearing but converge more slowly with the k-mesh. The density, the spin and orbital moments and the elements' shares have a Gaussian smearing of 0.1 eV. The PAW data and the cutoff, of 528 eV, are the defaults of the DFT code."]}, "run_times": {"this_property": ["r²SCAN single point (8 atoms, 486 k-points, spin-polarised): 17 s on 4 vCPUs (Intel Xeon).", "NumPy and SciPy, dipolar sum over the spin density: 3 s on 4 vCPUs (Intel Xeon).", "r²SCAN single point with force-theorem magnetic anisotropy, continued from the converged state, 2 runs (8 atoms, 486 k-points, spin-polarised): 3.1 min (3,888-point k-mesh for the non-self-consistent bands) and 7.5 min (13,122-point k-mesh for the non-self-consistent bands) on 4 vCPUs (Intel Xeon).", "Together these used 44 vCPU-minutes."]}}